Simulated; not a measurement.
{"formula": "ZrO2", "space_group": "Fm-3m", "property": "the optical frequencies, with the atoms that move in each", "method": {"name": "lattice dynamics at Γ, starting from the crystal as relaxed in optB86b-vdW", "program": "VASP 6.6.1", "run_in": "optB86b-vdW", "as_run": ["VASP calculated the vibrations at Γ from displacements in optB86b-vdW, for the relaxed crystal."], "in_general": "The harmonic frequencies at the zone centre of the primitive cell are calculated in the ground state's own method and magnetic order, for a metal or an insulator. They leave out the longitudinal shift, anharmonicity and the rest of the zone, so they can't show that a crystal is stable. Against 15 or more crystals' measurements, r²SCAN's and HSE06's highest frequency was typically 2 or 3% off, more if soft. Our DFT code gives the force constants, or VASP the forces on displaced atoms, from which our own scripts take them. The scripts impose the crystal's symmetry and the acoustic sum rule, and find the modes.", "caveats": ["Pure ZrO₂ is cubic only when very hot. Cubic crystals measured at room temperature usually hold Y or Ca, with O vacancies. This is the pure oxide."]}, "notes": ["VASP calculated the vibrations at Γ from displacements in optB86b-vdW, for the relaxed crystal."], "structure": {"cell": {"a": 5.092}, "sites": [["Zr", "4a", 0, 0, 0], ["O", "8c", 0.25, 0.25, 0.25]], "relaxed_in": "optB86b-vdW", "starting_structure": "a measured one from the Crystallography Open Database"}, "values": {"lowest_optical_vibration_at_Γ_in_cm⁻¹": 245, "highest_vibration_at_Γ_without_the_longitudinal_shift_in_cm⁻¹": 565}, "notes_on_the_results": {"notes": ["Optical vibrations at Γ in cm⁻¹, each with the element that has the largest share of its kinetic energy: 245 (×3, 74% O), 565 (×3, 100% O). In a polar crystal these are the transverse frequencies.", "Each element's frequency in cm⁻¹, if one of its atoms moved in every primitive cell, all in step, with the other atoms held, as a root mean square over sites and directions: Zr 125 and O 426. That leaves out the forces between an atom and its own copies, the nearest 3.6 Å away, so an atom that moved alone could be far faster. The root mean square of all the frequencies at Γ, with the three acoustic ones as zero, is 355 cm⁻¹."]}, "run_times": {"this_calculation": ["VASP, optB86b-vdW forces in one displaced cell for Γ phonons, 2 runs (3 atoms, 7×7×7 k-mesh): 20 to 25 s each on 16 vCPUs."]}}